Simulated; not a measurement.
{"formula": "HoNi9In2", "space_group": "P4/mbm", "property": "relaxed structure and formation energy", "method": {"name": "r²SCAN", "program": "our DFT code", "known_error": "On magnetic metals in our tests, it missed measured formation enthalpies by 0.08 eV per atom and volumes by 2% on average. Its competing phases and elements may have used any of our builds. Put on one zero, their energies agreed within 0.13 meV per atom in nine of ten, but about one magnetic run in fifty ended in another state."}, "notes": ["A learned potential took the relaxation's first steps, and DFT finished it. No distortion of lower symmetry was looked for, except any that an order of spins or orbitals brings, so the crystal may be unstable against one.", "The hull is built from a list of measured and predicted phases of these elements, in the same method. Most of those were relaxed by a learned potential and then loosely by DFT, which in a few left the potential's cell as it was.", "The states at the Fermi level are averaged over about 0.1 eV.", "A label such as Ni1 counts that element's sites, in the structure's order.", "Our list of phases has no other structure of this formula, so none was compared.", "Ho is calculated as trivalent, with its 4f electrons held in the core, so their moment and levels are left out. Its PAW file is pslibrary's, regenerated with an added f projector that was set by agreement with VASP.", "Holding 4f in the core leaves false steps in formation energy from one lanthanide to the next. The energy above the hull mostly cancels these steps. A frozen 4f shell overstates the lanthanides' contraction.", "r²SCAN can give a metal moments that are too large, or that the real one lacks, and can choose the wrong order."], "values": {"formation_energy_eV_per_atom": -0.223, "energy_above_hull_meV_per_atom": 13, "band_gap_eV": 0.0, "states_at_fermi_level_per_eV_per_atom": 0.77, "unenhanced_sommerfeld_coefficient_mJ_per_K2_per_mol_of_atoms": 1.82, "density_g_per_cm3": 9.59, "volume_Å3_per_atom": 13.31, "magnetic_order_without_4f_moments": "antiferromagnetic", "kind_of_order_is_decided_in_this_method": true, "net_moment_without_4f_moments_μB_per_formula_unit": 0.0, "dimensions_of_bonding": 3, "is_polar": false, "nearest_neighbours_Å": {"Ni–Ni": 2.36, "Ni–In": 2.59, "Ho–Ni": 2.98}, "neighbours": {"Ho": "16 Ni (8 at 2.98 and 8 at 3.23 Å) and 4 In at 3.22 Å", "Ni1": "8 Ni (4 at 2.36 and 4 at 2.45 Å) and 4 In at 2.81 Å [icosahedron]", "Ni2": "8 Ni at 2.44 to 2.65 Å, 2 In at 2.82 Å and 2 Ho at 2.98 Å [distorted icosahedron]", "Ni3": "7 Ni at 2.36 to 2.49 Å, 3 In (1 at 2.59 and 2 at 2.77 Å) and 2 Ho at 3.23 Å [icosahedron]", "In": "12 Ni at 2.59 to 2.82 Å, 1 In at 2.87 Å and 2 Ho at 3.22 Å"}, "lowest_mixture_of_other_formulas": [{"formula": "HoNi4In", "space_group": "F-43m", "share_of_atoms": 0.5, "formation_energy_eV_per_atom": -0.398, "structure_is_from": "the Materials Project"}, {"formula": "Ni", "share_of_atoms": 0.333}, {"formula": "NiIn", "space_group": "P6/mmm", "share_of_atoms": 0.167, "formation_energy_eV_per_atom": -0.222, "structure_is_from": "the Materials Project"}], "energy_above_that_mixture_meV_per_atom": 13}, "structure": {"cell": {"a": 8.132, "c": 4.831}, "sites": [["Ho", "2a", 0, 0, 0], ["Ni", "2c", 0, 0.5, 0.5], ["Ni", "8j", 0.0639, 0.2057, 0.5], ["Ni", "8k", 0.1764, 0.6764, 0.2517], ["In", "4g", 0.3752, 0.8752, 0]], "relaxed_in": "r²SCAN", "before_relaxation": {"source": "a calculated one from the Materials Project", "space_group": "P4/mbm", "cell": {"a": 8.241, "c": 4.805}, "sites": [["Ho", "2a", 0, 0, 0], ["Ni", "2c", 0, 0.5, 0.5], ["Ni", "8j", 0.0633, 0.206, 0.5], ["Ni", "8k", 0.1763, 0.6763, 0.2479], ["In", "4g", 0.3756, 0.8756, 0]]}}, "notes_on_the_results": {"notes": ["The formation energy is relative to hcp Ho (taken without spin, though weak 5d moments would lower that metal by about 20 meV per atom in r²SCAN with 4f frozen), ferromagnetic fcc Ni and tetragonal In.", "The relaxed crystal is itself among the listed phases, one from the Materials Project, and the Materials Project or the COD lists a sample in its space group."]}, "run_times": {"relaxation_and_ground_state": ["The learned potential PET-OMat, first guess at the structure, which DFT may not use (24 atoms): 11 s on 4 vCPUs (AMD EPYC).", "Our DFT code, r²SCAN single point, 2 runs (24 atoms): 38 s (45 k-points, spin-polarised) and 41 s (90 k-points, light settings) on 4 vCPUs (Intel Xeon).", "Our DFT code, r²SCAN single point, 16 runs (spin-polarised): from 11 s (24 atoms, 90 k-points, light settings) to 85 s (48 atoms, 54 k-points, light settings) on 16 vCPUs, summing to 11 min.", "Our DFT code, r²SCAN relaxation, 2 runs (spin-polarised, 5 steps): 75 s (24 atoms, 128 k-points) and 2.3 min (48 atoms, 150 k-points) on 16 vCPUs.", "Our DFT code, r²SCAN single point, 9 runs (spin-polarised, light settings): from 2.4 min to 9.2 min (both of those: 24 atoms, 90 k-points) on 16 vCPUs, summing to 48 min.", "Our DFT code, r²SCAN single point with band energies (48 atoms, 150 k-points, bands at 58 k-points, spin-polarised): 2.2 min on 16 vCPUs (AMD EPYC).", "Together these used 17 vCPU-hours."]}}